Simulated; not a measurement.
{"material": "MoP on SiGe(110)", "family": "metallic compounds on silicon and germanium", "design": {"semiconductor": "SiGe", "face": "(110)", "contact": "MoP"}, "name": "MoP on SiGe(110)", "semiconductor": "SiGe", "semiconductor_face": "(110)", "contact": "MoP", "contact_structure": "relaxed from COD 1539074", "contact_space_group": "P-6m2", "spin": "none, so any magnetic order is left out", "terminating_element": null, "segregated_element": null, "method": "Periodic cells of alternating semiconductor and contact, each with two interfaces and its own orientation of the contact, which takes the strain. The learned potential PET-MAD chose each cell's endings and arrangement. Our DFT code then relaxed all but the semiconductor's middle in r²SCAN (PAW, 480 eV). A barrier joins r²SCAN's Fermi level to the bulk's HSE06 band edges through the electrostatic potential in that middle, with spin–orbit coupling in the valence edge. It and the interface energy are means of the cell's two interfaces. The interface energy is against the bulk semiconductor and the strained contact, whose strain energy is the learned potential's, at the chemical potentials given, which are in the middle of any range that is left free, and against the pure element for any added atoms. That with no reservoir has each cell at the potentials that favour it least, of those that the two crystals allow. A relaxation has settled once its forces are under 0.12 eV/Å and the next step promises under 0.03 eV, or once they are under 0.35 eV/Å and two steps have gained under 0.03 eV.", "check_against_measurements": {"summary": "This method failed its comparison with measurements on such contacts. Against published barriers of 12 compound contacts on Si and Ge, half of them sputtered nitrides and most with one reading, it was 0.30 eV off (root mean square). The difference between two contacts was 0.36 eV off, which is worse than the 0.26 eV of predicting none, and had the right sign in only 7 of 18 pairs that differ by 0.2 eV or more. Three of the nitrides, including the worst miss, had an amorphous layer at the interface, which the calculation lacks, but it fails without them too. SiGe and interface energies are unchecked. So these values are this method's, and aren't known to be a real contact's.", "properties": {}}, "notes": ["every interface is clean and at 0 K; the search lets the outer 3 to 4 Å of each crystal mix, which for a reactive metal can take up most or all of the contact, as that may be only 11 Å thick", "the search is short and can miss the lowest arrangement, and the barriers have no image lowering or band bending", "the k-mesh is shifted to leave out the zone's centre, so states at a band's very edge aren't sampled; a negative barrier means that the Fermi level lies in the band, and its size is rough", "VASP supplied the band edges' small steps from the k-mesh to the true extrema, and the spin–orbit shift", "SiGe is an ordered crystal, which stands for the alloy with equal parts"], "caution": "Some of these results are doubtful; see the notes after them.", "electron_barrier_eV": 0.43, "hole_barrier_eV": 0.6, "hse06_band_gap_eV": 1.03, "interface_energy_J_per_m2": 1.34, "interface_energy_with_no_reservoir_J_per_m2": 1.84, "values_are": "means over the cells", "cells_without_a_result": 0, "barrier_standard_error_eV": 0.19, "barrier_standard_error_is": "from these cells' scatter", "chemical_potentials_against_the_elements_eV": {"Si": 0.01, "Ge": 0.01, "Mo": -0.71, "P": -0.71}, "cells": [{"contact_face": "(0001)", "contact_strains_percent": [-1.1, -3.0], "area_angstrom2": 87.0, "formula": "Ge52Mo40P50Si52", "electron_barrier_eV": 0.3, "hole_barrier_eV": 0.74, "interface_energy_J_per_m2": 1.26, "k_mesh": [6, 2, 1], "largest_force_eV_per_angstrom": 0.066, "relaxation_settled": true, "thickest_mixed_layer_angstrom": 0.0, "contact_atoms": 90, "contact_atoms_over_3.6_angstrom_from_the_semiconductors": 70, "structure_from_the_learned_potential": {"lattice_angstrom": [[0.0, 5.545, 0.0], [-15.682, 0.0, 0.0], [-2.357, -0.013, 40.598]], "species": ["P", "P", "P", "P", "P", "P", "P", "P", "P", "P", "Mo", "Mo", "Mo", "Mo", "Mo", "Mo", "Mo", "Mo", "Mo", "Mo", "P", "P", "P", "P", "P", "P", "P", "P", "P", "P", "Si", "Si", "Si", "Ge", "Ge", "Si", "Ge", "Ge", "Ge", "Si", "Si", "Ge", "Ge", "Ge", "Si", "Si", "Si", "Ge", "Ge", "Si", "Si", "Si", "Ge", "Ge", "Si", "Si", "Si", "Si", "Ge", "Ge", "Ge", "Ge", "Si", "Si", "Si", "Si", "Ge", "Ge", "Ge", "Ge", "Si", "Si", "Si", "Si", "Ge", "Ge", "Ge", "Ge", "Si", "Si", "Si", "Si", "Ge", "Ge", "Ge", "Ge", "Si", "Si", "Si", "Si", "Ge", "Ge", "Ge", "Ge", "Si", "Si", "Si", "Si", "Ge", "Ge", "Ge", "Ge", "Si", "Si", "Si", "Si", "Ge", "Ge", "Ge", "Ge", "Ge", "Ge", "Si", "Si", "Si", "Ge", "Ge", "Si", "Si", "Si", "Ge", "Ge", "Ge", "Si", "Si", "Ge", "Ge", "Ge", "Si", "Ge", "Ge", "Si", "Si", "Si", "P", "P", "P", "P", "P", "P", "P", "P", "P", "P", "Mo", "Mo", "Mo", "Mo", "Mo", "Mo", "Mo", "Mo", "Mo", "Mo", "P", "P", "P", "P", "P", "P", "P", "P", "P", "P", "Mo", "Mo", "Mo", "Mo", "Mo", "Mo", "Mo", "Mo", "Mo", "Mo", "P", "P", "P", "P", "P", "P", "P", "P", "P", "P", "Mo", "Mo", "Mo", "Mo", "Mo", "Mo", "Mo", "Mo", "Mo", "Mo"], "cartesian_positions_angstrom": [[-1.967, 4.756, -17.203], [-3.532, 1.984, -17.17], [-0.397, 1.98, -17.155], [-5.093, 4.784, -17.112], [-14.512, 4.78, -17.087], [-6.642, 2.005, -17.026], [-12.955, 1.997, -17.001], [-8.212, 4.783, -16.976], [-11.38, 4.78, -16.962], [-9.794, 1.997, -16.946], [-3.493, 3.82, -15.604], [-0.435, 3.819, -15.594], [-1.966, 1.04, -15.618], [-5.018, 1.064, -15.465], [-14.585, 1.063, -15.442], [-13.012, 3.838, -15.389], [-6.582, 3.842, -15.406], [-9.793, 3.846, -15.34], [-8.175, 1.087, -15.313], [-11.411, 1.085, -15.3], [-1.968, 4.744, -14.013], [-0.58, 2.017, -13.958], [-3.359, 2.021, -13.965], [-14.714, 4.754, -13.911], [-4.888, 4.762, -13.921], [-11.444, 4.752, -13.831], [-8.143, 4.755, -13.838], [-6.482, 2.01, -13.832], [-13.108, 2.007, -13.817], [-9.79, 2.005, -13.777], [-1.947, 2.944, -12.131], [-6.052, 2.707, -11.702], [-13.531, 2.708, -11.69], [-4.121, 4.123, -11.734], [-15.463, 4.118, -11.724], [-9.789, 2.683, -11.623], [-7.929, 4.124, -11.598], [-11.649, 4.121, -11.591], [-1.952, 1.465, -10.09], [-15.65, 0.074, -9.877], [-3.94, 0.075, -9.881], [-5.936, 1.357, -9.757], [-13.652, 1.354, -9.75], [-9.792, 1.336, -9.679], [-11.722, 5.522, -9.695], [-7.863, 5.521, -9.698], [-1.956, 2.751, -7.994], [-0.023, 4.188, -7.915], [-3.885, 4.189, -7.918], [-5.851, 2.792, -7.837], [-13.742, 2.792, -7.834], [-9.796, 2.764, -7.77], [-11.758, 4.124, -7.771], [-7.832, 4.125, -7.773], [-11.78, 0.013, -5.858], [-7.818, 0.013, -5.859], [-3.891, -0.009, -5.909], [-0.025, -0.008, -5.908], [-13.75, 1.387, -5.882], [-9.797, 1.361, -5.845], [-5.845, 1.387, -5.883], [-1.957, 1.421, -5.943], [-9.802, 2.772, -3.921], [-5.881, 2.772, -3.921], [-1.96, 2.772, -3.921], [-13.722, 2.772, -3.921], [-11.762, 4.158, -3.921], [-7.841, 4.158, -3.921], [-3.921, 4.158, -3.921], [0.0, 4.158, -3.921], [-7.841, 0.0, -1.96], [-3.921, 0.0, -1.96], [0.0, 0.0, -1.96], [-11.762, 0.0, -1.96], [-9.802, 1.386, -1.96], [-5.881, 1.386, -1.96], [-1.96, 1.386, -1.96], [-13.722, 1.386, -1.96], [-5.881, 2.772, 0.0], [-1.96, 2.772, 0.0], [-13.722, 2.772, 0.0], [-9.802, 2.772, 0.0], [-7.841, 4.158, 0.0], [-3.921, 4.158, 0.0], [0.0, 4.158, 0.0], [-11.762, 4.158, 0.0], [-3.921, 0.0, 1.96], [0.0, 0.0, 1.96], [-11.762, 0.0, 1.96], [-7.841, 0.0, 1.96], [-5.881, 1.386, 1.96], [-1.96, 1.386, 1.96], [-13.722, 1.386, 1.96], [-9.802, 1.386, 1.96], [-1.96, 2.772, 3.921], [-13.722, 2.772, 3.921], [-9.802, 2.772, 3.921], [-5.881, 2.772, 3.921], [-3.921, 4.158, 3.921], [0.0, 4.158, 3.921], [-11.762, 4.158, 3.921], [-7.841, 4.158, 3.921], [0.024, -0.01, 5.908], [-11.793, -0.01, 5.909], [-7.866, 0.012, 5.859], [-3.904, 0.012, 5.859], [-1.93, 1.386, 5.882], [-13.724, 1.419, 5.943], [-9.836, 1.386, 5.883], [-5.884, 1.36, 5.845], [-3.923, 4.122, 7.772], [-7.85, 4.123, 7.774], [-5.888, 2.761, 7.772], [-9.833, 2.79, 7.837], [-1.942, 2.789, 7.836], [-15.657, 4.185, 7.914], [-11.796, 4.186, 7.916], [-13.728, 2.749, 7.994], [-3.96, 5.517, 9.697], [-7.821, 5.518, 9.7], [-5.89, 1.33, 9.68], [-9.748, 1.353, 9.757], [-2.03, 1.349, 9.752], [-0.032, 0.069, 9.876], [-11.745, 0.071, 9.878], [-13.73, 1.461, 10.088], [-7.748, 4.115, 11.597], [-4.026, 4.112, 11.593], [-5.889, 2.676, 11.624], [-11.56, 4.116, 11.73], [-0.212, 4.113, 11.726], [-9.631, 2.702, 11.702], [-2.144, 2.7, 11.695], [-13.731, 2.939, 12.131], [-5.893, 1.998, 13.78], [-2.575, 2.0, 13.822], [-9.2, 2.005, 13.835], [-4.241, 4.744, 13.834], [-7.541, 4.747, 13.841], [-0.971, 4.751, 13.915], [-10.794, 4.755, 13.923], [-15.11, 2.012, 13.965], [-12.324, 2.012, 13.971], [-13.719, 4.742, 14.018], [-4.272, 1.078, 15.302], [-7.505, 1.079, 15.314], [-5.89, 3.838, 15.341], [-2.672, 3.832, 15.391], [-9.099, 3.834, 15.409], [-10.663, 1.057, 15.467], [-1.1, 1.056, 15.448], [-13.718, 1.036, 15.623], [-15.25, 3.814, 15.599], [-12.191, 3.814, 15.608], [-5.889, 1.988, 16.948], [-7.472, 4.776, 16.977], [-4.305, 4.772, 16.963], [-9.042, 1.996, 17.026], [-2.731, 1.989, 17.004], [-10.592, 4.777, 17.112], [-1.175, 4.772, 17.09], [-12.151, 1.976, 17.171], [-15.289, 1.972, 17.158], [-13.718, 4.748, 17.204], [-12.14, 3.823, 18.778], [-10.579, 1.06, 18.734], [-15.292, 3.82, 18.756], [-13.713, 1.052, 18.794], [-2.754, 3.828, 18.632], [-1.184, 1.055, 18.7], [-5.894, 3.835, 18.583], [-4.322, 1.062, 18.587], [-9.021, 3.834, 18.669], [-7.462, 1.065, 18.611], [-10.583, 4.766, 20.358], [-9.021, 2.003, 20.299], [-13.712, 4.755, 20.39], [-12.146, 1.993, 20.394], [-1.18, 4.753, 20.3], [-15.284, 1.987, 20.356], [-4.331, 4.754, 20.208], [-2.759, 1.987, 20.244], [-7.46, 4.766, 20.24], [-5.897, 1.993, 20.204], [-12.148, 3.832, 22.018], [-10.579, 1.063, 21.99], [-15.287, 3.825, 21.969], [-13.719, 1.059, 22.015], [-2.75, 3.816, 21.845], [-1.175, 1.052, 21.903], [-5.901, 3.82, 21.822], [-4.329, 1.048, 21.806], [-9.02, 3.831, 21.931], [-7.463, 1.057, 21.866]]}, "structure_relaxed_in_r2scan": {"lattice_angstrom": [[0.0, 5.545, 0.0], [-15.682, 0.0, 0.0], [-2.363, -0.007, 40.52]], "species": ["P", "P", "P", "P", "P", "P", "P", "P", "P", "P", "Mo", "Mo", "Mo", "Mo", "Mo", "Mo", "Mo", "Mo", "Mo", "Mo", "P", "P", "P", "P", "P", "P", "P", "P", "P", "P", "Si", "Si", "Si", "Ge", "Ge", "Si", "Ge", "Ge", "Ge", "Si", "Si", "Ge", "Ge", "Ge", "Si", "Si", "Si", "Ge", "Ge", "Si", "Si", "Si", "Ge", "Ge", "Si", "Si", "Si", "Si", "Ge", "Ge", "Ge", "Ge", "Si", "Si", "Si", "Si", "Ge", "Ge", "Ge", "Ge", "Si", "Si", "Si", "Si", "Ge", "Ge", "Ge", "Ge", "Si", "Si", "Si", "Si", "Ge", "Ge", "Ge", "Ge", "Si", "Si", "Si", "Si", "Ge", "Ge", "Ge", "Ge", "Si", "Si", "Si", "Si", "Ge", "Ge", "Ge", "Ge", "Si", "Si", "Si", "Si", "Ge", "Ge", "Ge", "Ge", "Ge", "Ge", "Si", "Si", "Si", "Ge", "Ge", "Si", "Si", "Si", "Ge", "Ge", "Ge", "Si", "Si", "Ge", "Ge", "Ge", "Si", "Ge", "Ge", "Si", "Si", "Si", "P", "P", "P", "P", "P", "P", "P", "P", "P", "P", "Mo", "Mo", "Mo", "Mo", "Mo", "Mo", "Mo", "Mo", "Mo", "Mo", "P", "P", "P", "P", "P", "P", "P", "P", "P", "P", "Mo", "Mo", "Mo", "Mo", "Mo", "Mo", "Mo", "Mo", "Mo", "Mo", "P", "P", "P", "P", "P", "P", "P", "P", "P", "P", "Mo", "Mo", "Mo", "Mo", "Mo", "Mo", "Mo", "Mo", "Mo", "Mo"], "cartesian_positions_angstrom": [[-1.967, 4.759, -17.176], [-3.52, 1.987, -17.137], [-0.41, 1.984, -17.133], [-5.076, 4.784, -17.078], [-14.523, 4.778, -17.066], [-6.628, 2.006, -16.995], [-12.962, 1.998, -16.983], [-8.202, 4.783, -16.941], [-11.382, 4.781, -16.932], [-9.789, 1.994, -16.912], [-3.486, 3.816, -15.566], [-0.434, 3.816, -15.562], [-1.961, 1.031, -15.576], [-5.01, 1.064, -15.452], [-14.593, 1.065, -15.44], [-13.021, 3.834, -15.38], [-6.571, 3.837, -15.393], [-9.794, 3.842, -15.335], [-8.17, 1.084, -15.312], [-11.419, 1.085, -15.305], [-1.961, 4.706, -13.975], [-0.556, 2.01, -13.921], [-3.362, 2.007, -13.922], [-14.703, 4.774, -13.875], [-4.898, 4.779, -13.878], [-11.446, 4.754, -13.822], [-8.142, 4.756, -13.828], [-6.478, 2.003, -13.815], [-13.117, 2.0, -13.809], [-9.793, 2.001, -13.778], [-1.967, 2.995, -12.139], [-6.052, 2.702, -11.686], [-13.547, 2.702, -11.681], [-4.129, 4.122, -11.71], [-15.476, 4.117, -11.709], [-9.797, 2.681, -11.621], [-7.934, 4.119, -11.59], [-11.662, 4.116, -11.585], [-1.96, 1.468, -10.1], [-15.654, 0.068, -9.865], [-3.947, 0.068, -9.864], [-5.935, 1.353, -9.747], [-13.662, 1.35, -9.745], [-9.797, 1.337, -9.682], [-11.729, 5.527, -9.691], [-7.866, 5.527, -9.692], [-1.959, 2.744, -7.994], [-0.024, 4.18, -7.91], [-3.893, 4.181, -7.91], [-5.863, 2.792, -7.836], [-13.735, 2.792, -7.835], [-9.798, 2.767, -7.773], [-11.758, 4.128, -7.772], [-7.839, 4.128, -7.772], [-11.775, 0.012, -5.858], [-7.824, 0.012, -5.858], [-3.895, -0.012, -5.908], [-0.022, -0.012, -5.908], [-13.748, 1.386, -5.884], [-9.8, 1.365, -5.848], [-5.852, 1.387, -5.884], [-1.959, 1.416, -5.944], [-9.802, 2.772, -3.921], [-5.881, 2.772, -3.921], [-1.96, 2.772, -3.921], [-13.722, 2.772, -3.921], [-11.762, 4.158, -3.921], [-7.841, 4.158, -3.921], [-3.921, 4.158, -3.921], [0.0, 4.158, -3.921], [-7.841, 0.0, -1.96], [-3.921, 0.0, -1.96], [0.0, 0.0, -1.96], [-11.762, 0.0, -1.96], [-9.802, 1.386, -1.96], [-5.881, 1.386, -1.96], [-1.96, 1.386, -1.96], [-13.722, 1.386, -1.96], [-5.881, 2.772, 0.0], [-1.96, 2.772, 0.0], [-13.722, 2.772, 0.0], [-9.802, 2.772, 0.0], [-7.841, 4.158, 0.0], [-3.921, 4.158, 0.0], [0.0, 4.158, 0.0], [-11.762, 4.158, 0.0], [-3.921, 0.0, 1.96], [0.0, 0.0, 1.96], [-11.762, 0.0, 1.96], [-7.841, 0.0, 1.96], [-5.881, 1.386, 1.96], [-1.96, 1.386, 1.96], [-13.722, 1.386, 1.96], [-9.802, 1.386, 1.96], [-1.96, 2.772, 3.921], [-13.722, 2.772, 3.921], [-9.802, 2.772, 3.921], [-5.881, 2.772, 3.921], [-3.921, 4.158, 3.921], [0.0, 4.158, 3.921], [-11.762, 4.158, 3.921], [-7.841, 4.158, 3.921], [0.022, -0.013, 5.91], [-11.786, -0.013, 5.91], [-7.858, 0.01, 5.861], [-3.908, 0.01, 5.861], [-1.935, 1.386, 5.886], [-13.723, 1.415, 5.946], [-9.83, 1.387, 5.887], [-5.883, 1.365, 5.85], [-3.924, 4.126, 7.777], [-7.844, 4.127, 7.778], [-5.884, 2.764, 7.779], [-9.819, 2.79, 7.842], [-1.947, 2.789, 7.841], [-15.659, 4.179, 7.914], [-11.789, 4.18, 7.914], [-13.724, 2.742, 7.999], [-3.954, 5.523, 9.7], [-7.817, 5.523, 9.702], [-5.886, 1.334, 9.69], [-9.748, 1.35, 9.756], [-2.02, 1.347, 9.753], [-0.03, 0.064, 9.872], [-11.736, 0.064, 9.872], [-13.723, 1.465, 10.107], [-7.749, 4.115, 11.601], [-4.02, 4.112, 11.596], [-5.886, 2.676, 11.633], [-11.555, 4.119, 11.724], [-0.206, 4.113, 11.72], [-9.631, 2.697, 11.7], [-2.135, 2.697, 11.693], [-13.718, 2.99, 12.153], [-5.889, 1.994, 13.791], [-2.565, 1.994, 13.823], [-9.204, 1.996, 13.83], [-4.236, 4.748, 13.836], [-7.541, 4.75, 13.842], [-0.979, 4.768, 13.89], [-10.784, 4.773, 13.895], [-15.124, 2.003, 13.937], [-12.318, 2.001, 13.938], [-13.72, 4.701, 13.993], [-4.263, 1.078, 15.32], [-7.511, 1.077, 15.328], [-5.888, 3.834, 15.35], [-2.662, 3.827, 15.395], [-9.11, 3.83, 15.408], [-10.671, 1.057, 15.47], [-1.09, 1.058, 15.456], [-13.721, 1.026, 15.592], [-15.248, 3.81, 15.578], [-12.195, 3.809, 15.583], [-5.892, 1.987, 16.929], [-7.48, 4.776, 16.958], [-4.3, 4.774, 16.949], [-9.053, 1.999, 17.013], [-2.72, 1.991, 17.0], [-10.605, 4.777, 17.095], [-1.159, 4.772, 17.083], [-12.161, 1.98, 17.155], [-15.272, 1.978, 17.15], [-13.715, 4.753, 17.194], [-12.141, 3.82, 18.757], [-10.582, 1.055, 18.711], [-15.289, 3.82, 18.737], [-13.712, 1.045, 18.766], [-2.754, 3.828, 18.612], [-1.179, 1.053, 18.675], [-5.896, 3.833, 18.562], [-4.324, 1.061, 18.571], [-9.026, 3.832, 18.648], [-7.466, 1.064, 18.59], [-10.581, 4.771, 20.328], [-9.022, 2.004, 20.27], [-13.71, 4.76, 20.361], [-12.143, 1.993, 20.36], [-1.181, 4.76, 20.27], [-15.284, 1.987, 20.324], [-4.334, 4.761, 20.179], [-2.76, 1.987, 20.216], [-7.463, 4.771, 20.212], [-5.901, 1.993, 20.18], [-12.148, 3.833, 21.977], [-10.578, 1.064, 21.949], [-15.292, 3.829, 21.927], [-13.72, 1.062, 21.968], [-2.756, 3.82, 21.802], [-1.183, 1.053, 21.864], [-5.903, 3.819, 21.782], [-4.332, 1.045, 21.774], [-9.018, 3.832, 21.891], [-7.461, 1.055, 21.829]]}}, {"contact_face": "(0001)", "contact_strains_percent": [-1.1, -3.0], "area_angstrom2": 87.0, "formula": "Ge52Mo40P50Si52", "electron_barrier_eV": 0.29, "hole_barrier_eV": 0.74, "interface_energy_J_per_m2": 1.29, "k_mesh": [6, 2, 1], "largest_force_eV_per_angstrom": 0.03, "relaxation_settled": true, "thickest_mixed_layer_angstrom": 0.0, "contact_atoms": 90, "contact_atoms_over_3.6_angstrom_from_the_semiconductors": 68, "structure_from_the_learned_potential": {"lattice_angstrom": [[0.0, 5.545, 0.0], [-15.682, 0.0, 0.0], [-2.384, -2.787, 40.564]], "species": ["P", "P", "P", "P", "P", "P", "P", "P", "P", "P", "Mo", "Mo", "Mo", "Mo", "Mo", "Mo", "Mo", "Mo", "Mo", "Mo", "P", "P", "P", "P", "P", "P", "P", "P", "P", "P", "Si", "Ge", "Ge", "Si", "Si", "Si", "Ge", "Ge", "Ge", "Si", "Si", "Ge", "Ge", "Ge", "Si", "Si", "Si", "Ge", "Ge", "Si", "Si", "Si", "Ge", "Ge", "Si", "Si", "Si", "Si", "Ge", "Ge", "Ge", "Ge", "Si", "Si", "Si", "Si", "Ge", "Ge", "Ge", "Ge", "Si", "Si", "Si", "Si", "Ge", "Ge", "Ge", "Ge", "Si", "Si", "Si", "Si", "Ge", "Ge", "Ge", "Ge", "Si", "Si", "Si", "Si", "Ge", "Ge", "Ge", "Ge", "Si", "Si", "Si", "Si", "Ge", "Ge", "Ge", "Ge", "Si", "Si", "Si", "Si", "Ge", "Ge", "Ge", "Ge", "Ge", "Ge", "Si", "Si", "Si", "Ge", "Ge", "Si", "Si", "Si", "Ge", "Ge", "Ge", "Si", "Si", "Ge", "Ge", "Ge", "Si", "Si", "Si", "Ge", "Ge", "Si", "P", "P", "P", "P", "P", "P", "P", "P", "P", "P", "Mo", "Mo", "Mo", "Mo", "Mo", "Mo", "Mo", "Mo", "Mo", "Mo", "P", "P", "P", "P", "P", "P", "P", "P", "P", "P", "Mo", "Mo", "Mo", "Mo", "Mo", "Mo", "Mo", "Mo", "Mo", "Mo", "P", "P", "P", "P", "P", "P", "P", "P", "P", "P", "Mo", "Mo", "Mo", "Mo", "Mo", "Mo", "Mo", "Mo", "Mo", "Mo"], "cartesian_positions_angstrom": [[-5.855, 4.821, -17.143], [-4.277, 2.039, -17.13], [-7.435, 2.041, -17.116], [-2.714, 4.811, -17.077], [-9.005, 4.815, -17.053], [-1.16, 2.032, -17.03], [-10.566, 2.035, -17.005], [-13.709, 2.035, -16.979], [-15.28, 4.813, -16.986], [-12.135, 4.816, -16.969], [-5.855, 2.97, -15.587], [-7.386, 0.196, -15.522], [-4.326, 0.195, -15.535], [-2.779, 2.974, -15.474], [-8.938, 2.975, -15.454], [-15.308, 2.971, -15.367], [-12.106, 2.972, -15.356], [-10.504, 0.199, -15.346], [-1.219, 0.197, -15.365], [-13.708, 0.196, -15.308], [-5.854, 4.784, -13.968], [-4.384, 1.996, -13.933], [-7.324, 1.999, -13.926], [-2.907, 4.792, -13.898], [-8.81, 4.796, -13.885], [-10.441, 2.068, -13.827], [-1.286, 2.065, -13.841], [-15.348, 4.806, -13.82], [-12.067, 4.809, -13.812], [-13.71, 2.07, -13.802], [-5.868, 2.829, -12.177], [-3.699, 4.093, -11.754], [-8.026, 4.094, -11.74], [-9.982, 2.716, -11.691], [-1.748, 2.709, -11.7], [-13.709, 2.706, -11.627], [-11.853, 4.148, -11.581], [-15.565, 4.147, -11.585], [-5.872, 1.447, -10.071], [-3.898, 5.597, -9.898], [-7.848, 5.599, -9.889], [-9.846, 1.352, -9.754], [-1.897, 1.35, -9.76], [-13.714, 1.36, -9.677], [-15.642, 5.54, -9.691], [-11.786, 5.542, -9.688], [-5.874, 2.745, -7.989], [-3.943, 4.185, -7.92], [-7.803, 4.184, -7.916], [-1.982, 2.79, -7.84], [-9.769, 2.791, -7.836], [-13.717, 2.777, -7.764], [0.0, 4.131, -7.774], [-11.749, 4.132, -7.772], [-11.738, 0.015, -5.857], [-7.81, -0.01, -5.909], [-3.944, -0.011, -5.911], [-0.02, 0.014, -5.858], [-13.719, 1.363, -5.847], [-9.764, 1.387, -5.883], [-5.876, 1.418, -5.94], [-1.989, 1.388, -5.884], [-9.802, 2.772, -3.921], [-5.881, 2.772, -3.921], [-1.96, 2.772, -3.921], [-13.722, 2.772, -3.921], [-11.762, 4.158, -3.921], [-7.841, 4.158, -3.921], [-3.921, 4.158, -3.921], [0.0, 4.158, -3.921], [-7.841, 0.0, -1.96], [-3.921, 0.0, -1.96], [0.0, 0.0, -1.96], [-11.762, 0.0, -1.96], [-9.802, 1.386, -1.96], [-5.881, 1.386, -1.96], [-1.96, 1.386, -1.96], [-13.722, 1.386, -1.96], [-5.881, 2.772, 0.0], [-1.96, 2.772, 0.0], [-13.722, 2.772, 0.0], [-9.802, 2.772, 0.0], [-7.841, 4.158, 0.0], [-3.921, 4.158, 0.0], [0.0, 4.158, 0.0], [-11.762, 4.158, 0.0], [-3.921, 0.0, 1.96], [0.0, 0.0, 1.96], [-11.762, 0.0, 1.96], [-7.841, 0.0, 1.96], [-5.881, 1.386, 1.96], [-1.96, 1.386, 1.96], [-13.722, 1.386, 1.96], [-9.802, 1.386, 1.96], [-1.96, 2.772, 3.921], [-13.722, 2.772, 3.921], [-9.802, 2.772, 3.921], [-5.881, 2.772, 3.921], [-3.921, 4.158, 3.921], [0.0, 4.158, 3.921], [-11.762, 4.158, 3.921], [-7.841, 4.158, 3.921], [0.018, 0.012, 5.859], [-11.739, -0.013, 5.911], [-7.873, -0.012, 5.91], [-3.946, 0.013, 5.858], [-1.962, 1.362, 5.848], [-13.692, 1.386, 5.884], [-9.805, 1.415, 5.938], [-5.916, 1.386, 5.883], [-15.681, 4.128, 7.775], [-3.932, 4.128, 7.774], [-1.967, 2.773, 7.767], [-5.915, 2.788, 7.837], [-13.702, 2.785, 7.842], [-11.738, 4.179, 7.918], [-7.878, 4.179, 7.915], [-9.81, 2.741, 7.988], [-0.04, 5.535, 9.693], [-3.897, 5.539, 9.689], [-1.967, 1.354, 9.679], [-5.836, 1.348, 9.756], [-13.784, 1.344, 9.762], [-11.786, 5.589, 9.895], [-7.834, 5.593, 9.888], [-9.81, 1.438, 10.067], [-3.822, 4.141, 11.58], [-0.11, 4.139, 11.587], [-1.968, 2.699, 11.631], [-5.696, 2.711, 11.693], [-13.928, 2.701, 11.704], [-7.652, 4.087, 11.74], [-11.976, 4.085, 11.753], [-9.811, 2.82, 12.169], [-1.968, 2.059, 13.806], [-3.61, 4.8, 13.817], [-0.329, 4.797, 13.825], [-5.236, 2.058, 13.832], [-14.392, 2.052, 13.845], [-6.867, 4.787, 13.888], [-12.77, 4.781, 13.904], [-11.293, 1.982, 13.937], [-8.354, 1.988, 13.931], [-9.827, 4.768, 13.978], [-1.97, 0.185, 15.311], [-5.172, 0.188, 15.348], [-14.46, 0.185, 15.369], [-3.572, 2.962, 15.359], [-0.371, 2.96, 15.37], [-12.9, 2.961, 15.478], [-6.74, 2.965, 15.457], [-8.292, 0.185, 15.526], [-11.353, 0.182, 15.542], [-9.825, 2.956, 15.594], [-0.399, 4.801, 16.989], [-3.544, 4.805, 16.972], [-1.97, 2.023, 16.981], [-14.52, 2.019, 17.032], [-5.112, 2.024, 17.006], [-6.673, 4.804, 17.056], [-12.967, 4.798, 17.08], [-11.403, 2.027, 17.133], [-8.243, 2.03, 17.118], [-9.823, 4.809, 17.146], [-12.989, 2.96, 18.703], [-14.545, 0.183, 18.666], [-9.828, 2.962, 18.722], [-11.418, 0.188, 18.719], [-6.651, 2.963, 18.664], [-8.233, 0.19, 18.695], [-3.523, 2.958, 18.622], [-5.082, 0.187, 18.63], [-0.413, 2.956, 18.644], [-1.966, 0.182, 18.618], [-14.553, 2.018, 20.309], [-0.418, 4.787, 20.293], [-11.418, 2.033, 20.307], [-12.994, 4.797, 20.315], [-8.234, 2.04, 20.274], [-9.829, 4.812, 20.291], [-5.07, 2.026, 20.251], [-6.645, 4.807, 20.259], [-1.963, 2.015, 20.272], [-3.511, 4.791, 20.256], [-12.981, 2.956, 21.938], [-14.54, 0.184, 21.947], [-9.83, 2.96, 21.872], [-11.412, 0.188, 21.904], [-6.646, 2.959, 21.848], [-8.235, 0.188, 21.845], [-3.518, 2.955, 21.903], [-5.075, 0.187, 21.866], [-0.414, 2.952, 21.951], [-1.968, 0.183, 21.925]]}, "structure_relaxed_in_r2scan": {"lattice_angstrom": [[0.0, 5.545, 0.0], [-15.682, 0.0, 0.0], [-2.365, -2.774, 40.362]], "species": ["P", "P", "P", "P", "P", "P", "P", "P", "P", "P", "Mo", "Mo", "Mo", "Mo", "Mo", "Mo", "Mo", "Mo", "Mo", "Mo", "P", "P", "P", "P", "P", "P", "P", "P", "P", "P", "Si", "Ge", "Ge", "Si", "Si", "Si", "Ge", "Ge", "Ge", "Si", "Si", "Ge", "Ge", "Ge", "Si", "Si", "Si", "Ge", "Ge", "Si", "Si", "Si", "Ge", "Ge", "Si", "Si", "Si", "Si", "Ge", "Ge", "Ge", "Ge", "Si", "Si", "Si", "Si", "Ge", "Ge", "Ge", "Ge", "Si", "Si", "Si", "Si", "Ge", "Ge", "Ge", "Ge", "Si", "Si", "Si", "Si", "Ge", "Ge", "Ge", "Ge", "Si", "Si", "Si", "Si", "Ge", "Ge", "Ge", "Ge", "Si", "Si", "Si", "Si", "Ge", "Ge", "Ge", "Ge", "Si", "Si", "Si", "Si", "Ge", "Ge", "Ge", "Ge", "Ge", "Ge", "Si", "Si", "Si", "Ge", "Ge", "Si", "Si", "Si", "Ge", "Ge", "Ge", "Si", "Si", "Ge", "Ge", "Ge", "Si", "Si", "Si", "Ge", "Ge", "Si", "P", "P", "P", "P", "P", "P", "P", "P", "P", "P", "Mo", "Mo", "Mo", "Mo", "Mo", "Mo", "Mo", "Mo", "Mo", "Mo", "P", "P", "P", "P", "P", "P", "P", "P", "P", "P", "Mo", "Mo", "Mo", "Mo", "Mo", "Mo", "Mo", "Mo", "Mo", "Mo", "P", "P", "P", "P", "P", "P", "P", "P", "P", "P", "Mo", "Mo", "Mo", "Mo", "Mo", "Mo", "Mo", "Mo", "Mo", "Mo"], "cartesian_positions_angstrom": [[-5.868, 4.781, -17.064], [-4.31, 2.027, -17.032], [-7.427, 2.028, -17.029], [-2.736, 4.788, -16.999], [-9.01, 4.79, -16.99], [-1.182, 2.019, -16.932], [-10.571, 2.021, -16.922], [-13.722, 2.024, -16.878], [-15.296, 4.803, -16.891], [-12.146, 4.802, -16.885], [-5.873, 2.974, -15.41], [-7.396, 0.176, -15.459], [-4.35, 0.178, -15.466], [-2.805, 2.967, -15.39], [-8.941, 2.964, -15.377], [-15.326, 2.969, -15.309], [-12.112, 2.968, -15.301], [-10.498, 0.183, -15.301], [-1.254, 0.186, -15.315], [-13.716, 0.192, -15.264], [-5.87, 4.892, -13.823], [-4.336, 1.927, -13.816], [-7.406, 1.927, -13.812], [-2.92, 4.803, -13.809], [-8.826, 4.804, -13.802], [-10.462, 2.044, -13.769], [-1.291, 2.043, -13.777], [-15.366, 4.814, -13.771], [-12.074, 4.813, -13.763], [-13.721, 2.059, -13.754], [-5.874, 2.826, -12.247], [-3.764, 4.097, -11.716], [-7.987, 4.094, -11.71], [-9.963, 2.72, -11.653], [-1.791, 2.719, -11.663], [-13.72, 2.72, -11.589], [-11.847, 4.151, -11.542], [-15.592, 4.153, -11.548], [-5.879, 1.46, -10.08], [-3.918, 5.598, -9.858], [-7.839, 5.598, -9.854], [-9.842, 1.345, -9.735], [-1.916, 1.346, -9.742], [-13.721, 1.359, -9.663], [-15.654, 5.552, -9.658], [-11.787, 5.552, -9.654], [-5.879, 2.746, -7.982], [-3.948, 4.18, -7.897], [-7.811, 4.18, -7.895], [-1.983, 2.789, -7.83], [-9.776, 2.79, -7.826], [-13.721, 2.78, -7.756], [-0.005, 4.128, -7.76], [-11.755, 4.128, -7.758], [-11.743, 0.014, -5.851], [-7.815, -0.009, -5.901], [-3.944, -0.01, -5.902], [-0.018, 0.013, -5.852], [-13.722, 1.362, -5.844], [-9.771, 1.385, -5.878], [-5.88, 1.415, -5.936], [-1.989, 1.386, -5.879], [-9.802, 2.772, -3.921], [-5.881, 2.772, -3.921], [-1.96, 2.772, -3.921], [-13.722, 2.772, -3.921], [-11.762, 4.158, -3.921], [-7.841, 4.158, -3.921], [-3.921, 4.158, -3.921], [0.0, 4.158, -3.921], [-7.841, 0.0, -1.96], [-3.921, 0.0, -1.96], [0.0, 0.0, -1.96], [-11.762, 0.0, -1.96], [-9.802, 1.386, -1.96], [-5.881, 1.386, -1.96], [-1.96, 1.386, -1.96], [-13.722, 1.386, -1.96], [-5.881, 2.772, 0.0], [-1.96, 2.772, 0.0], [-13.722, 2.772, 0.0], [-9.802, 2.772, 0.0], [-7.841, 4.158, 0.0], [-3.921, 4.158, 0.0], [0.0, 4.158, 0.0], [-11.762, 4.158, 0.0], [-3.921, 0.0, 1.96], [0.0, 0.0, 1.96], [-11.762, 0.0, 1.96], [-7.841, 0.0, 1.96], [-5.881, 1.386, 1.96], [-1.96, 1.386, 1.96], [-13.722, 1.386, 1.96], [-9.802, 1.386, 1.96], [-1.96, 2.772, 3.921], [-13.722, 2.772, 3.921], [-9.802, 2.772, 3.921], [-5.881, 2.772, 3.921], [-3.921, 4.158, 3.921], [0.0, 4.158, 3.921], [-11.762, 4.158, 3.921], [-7.841, 4.158, 3.921], [0.017, 0.014, 5.852], [-11.739, -0.009, 5.902], [-7.868, -0.009, 5.901], [-3.94, 0.014, 5.851], [-1.962, 1.363, 5.846], [-13.694, 1.387, 5.881], [-9.804, 1.415, 5.938], [-5.912, 1.386, 5.88], [-15.679, 4.13, 7.762], [-3.929, 4.13, 7.76], [-1.963, 2.782, 7.758], [-5.908, 2.792, 7.828], [-13.701, 2.791, 7.831], [-11.737, 4.182, 7.899], [-7.874, 4.182, 7.897], [-9.805, 2.748, 7.982], [-0.03, 5.553, 9.66], [-3.897, 5.553, 9.657], [-1.963, 1.36, 9.665], [-5.843, 1.346, 9.738], [-13.768, 1.347, 9.744], [-11.766, 5.599, 9.861], [-7.845, 5.599, 9.857], [-9.806, 1.462, 10.082], [-3.838, 4.151, 11.545], [-0.093, 4.153, 11.552], [-1.965, 2.721, 11.593], [-5.722, 2.72, 11.657], [-13.893, 2.719, 11.667], [-7.697, 4.094, 11.714], [-11.921, 4.097, 11.721], [-9.811, 2.827, 12.252], [-1.964, 2.057, 13.758], [-3.611, 4.812, 13.768], [-0.319, 4.813, 13.775], [-5.224, 2.042, 13.774], [-14.394, 2.042, 13.782], [-6.858, 4.803, 13.807], [-12.766, 4.803, 13.814], [-11.349, 1.926, 13.82], [-8.279, 1.926, 13.817], [-9.815, 4.891, 13.828], [-1.969, 0.19, 15.269], [-5.186, 0.182, 15.306], [-14.431, 0.185, 15.32], [-3.573, 2.967, 15.306], [-0.36, 2.968, 15.314], [-12.88, 2.966, 15.395], [-6.744, 2.963, 15.382], [-8.289, 0.175, 15.464], [-11.335, 0.177, 15.471], [-9.812, 2.973, 15.415], [-0.389, 4.802, 16.896], [-3.539, 4.8, 16.89], [-1.962, 2.023, 16.883], [-14.503, 2.018, 16.937], [-5.114, 2.019, 16.928], [-6.675, 4.789, 16.996], [-12.95, 4.787, 17.005], [-11.376, 2.026, 17.038], [-8.258, 2.027, 17.034], [-9.817, 4.78, 17.07], [-12.974, 2.953, 18.604], [-14.536, 0.186, 18.576], [-9.82, 2.949, 18.617], [-11.404, 0.187, 18.621], [-6.652, 2.95, 18.574], [-8.232, 0.186, 18.607], [-3.517, 2.955, 18.535], [-5.076, 0.186, 18.547], [-0.405, 2.955, 18.553], [-1.959, 0.185, 18.534], [-14.549, 2.014, 20.207], [-0.413, 4.784, 20.188], [-11.417, 2.026, 20.208], [-12.99, 4.793, 20.208], [-8.225, 2.031, 20.179], [-9.825, 4.803, 20.189], [-5.061, 2.02, 20.16], [-6.634, 4.798, 20.16], [-1.955, 2.011, 20.179], [-3.501, 4.786, 20.161], [-12.975, 2.958, 21.821], [-14.534, 0.182, 21.832], [-9.818, 2.958, 21.761], [-11.398, 0.178, 21.793], [-6.646, 2.959, 21.746], [-8.23, 0.176, 21.751], [-3.514, 2.958, 21.792], [-5.077, 0.18, 21.763], [-0.409, 2.957, 21.833], [-1.963, 0.183, 21.814]]}}, {"contact_face": "(0001)", "contact_strains_percent": [1.0, -1.1], "area_angstrom2": 108.7, "formula": "Ge65Mo48P60Si65", "electron_barrier_eV": 0.16, "hole_barrier_eV": 0.88, "interface_energy_J_per_m2": 1.41, "k_mesh": [4, 2, 1], "largest_force_eV_per_angstrom": 0.118, "relaxation_settled": true, "thickest_mixed_layer_angstrom": 0.0, "contact_atoms": 108, "contact_atoms_over_3.6_angstrom_from_the_semiconductors": 84, "structure_from_the_learned_potential": {"lattice_angstrom": [[-7.841, 5.545, 0.0], [-3.921, -11.089, 0.0], [4.557, 0.919, 40.422]], "species": ["P", "P", "P", "P", "P", "P", "P", "P", "P", "P", "P", "P", "Mo", "Mo", "Mo", "Mo", "Mo", "Mo", "Mo", "Mo", "Mo", "Mo", "Mo", "Mo", "P", "P", "P", "P", "P", "P", "P", "P", "P", "P", "P", "P", "Si", "Si", "Si", "Ge", "Ge", "Si", "Si", "Ge", "Ge", "Ge", "Ge", "Si", "Ge", "Ge", "Si", "Si", "Ge", "Si", "Ge", "Si", "Si", "Ge", "Si", "Si", "Ge", "Ge", "Si", "Si", "Ge", "Ge", "Si", "Si", "Si", "Si", "Si", "Ge", "Ge", "Ge", "Ge", "Ge", "Si", "Si", "Si", "Si", "Si", "Ge", "Ge", "Ge", "Ge", "Ge", "Si", "Si", "Si", "Si", "Si", "Ge", "Ge", "Ge", "Ge", "Ge", "Si", "Si", "Si", "Si", "Si", "Ge", "Ge", "Ge", "Ge", "Ge", "Si", "Si", "Si", "Si", "Si", "Ge", "Ge", "Ge", "Ge", "Ge", "Si", "Si", "Si", "Si", "Si", "Ge", "Ge", "Ge", "Ge", "Ge", "Si", "Si", "Si", "Si", "Si", "Ge", "Ge", "Ge", "Ge", "Ge", "Ge", "Ge", "Si", "Si", "Ge", "Ge", "Si", "Si", "Ge", "Si", "Si", "Ge", "Si", "Ge", "Si", "Si", "Ge", "Ge", "Si", "Ge", "Ge", "Ge", "Ge", "Si", "Si", "Ge", "Ge", "Si", "Si", "Si", "P", "P", "P", "P", "P", "P", "P", "P", "P", "P", "P", "P", "Mo", "Mo", "Mo", "Mo", "Mo", "Mo", "Mo", "Mo", "Mo", "Mo", "Mo", "Mo", "P", "P", "P", "P", "P", "P", "P", "P", "P", "P", "P", "P", "Mo", "Mo", "Mo", "Mo", "Mo", "Mo", "Mo", "Mo", "Mo", "Mo", "Mo", "Mo", "P", "P", "P", "P", "P", "P", "P", "P", "P", "P", "P", "P", "Mo", "Mo", "Mo", "Mo", "Mo", "Mo", "Mo", "Mo", "Mo", "Mo", "Mo", "Mo"], "cartesian_positions_angstrom": [[-2.145, -5.051, -17.044], [-7.704, -4.604, -17.042], [-7.372, -1.342, -17.043], [-4.773, -3.22, -17.039], [-10.306, -2.782, -17.033], [-7.016, 1.857, -17.022], [-5.045, -6.442, -17.025], [-4.415, 0.024, -17.011], [-10.676, -5.997, -17.006], [-8.009, -7.813, -16.999], [-1.815, -1.854, -16.996], [-5.424, -9.682, -16.987], [-9.252, -1.207, -15.482], [-6.656, -3.064, -15.473], [-6.874, -6.241, -15.442], [-3.711, -1.714, -15.428], [-9.543, -4.508, -15.431], [-5.974, 3.417, -15.414], [-8.852, 1.955, -15.43], [-4.302, -8.156, -15.411], [-3.977, -4.895, -15.42], [-6.236, 0.177, -15.385], [-0.777, -0.296, -15.377], [-3.347, 1.567, -15.367], [-8.003, -7.686, -13.98], [-7.439, -1.314, -13.989], [-1.863, -1.971, -13.965], [-10.24, -2.819, -13.958], [-4.95, -6.422, -13.888], [-4.886, -3.23, -13.886], [-2.124, -5.086, -13.856], [-7.682, -4.581, -13.857], [-10.728, -6.023, -13.849], [-4.365, -0.043, -13.831], [-6.92, 1.862, -13.823], [-5.444, -9.597, -13.806], [-9.919, -2.584, -11.759], [-1.912, -2.181, -11.749], [-5.58, -2.748, -11.73], [-7.711, -1.597, -11.718], [-7.912, -7.546, -11.686], [-5.792, -8.69, -11.682], [-6.136, 2.464, -11.678], [-4.173, -6.934, -11.662], [-7.564, 4.338, -11.621], [-3.979, -0.989, -11.607], [-1.953, -4.062, -10.04], [-7.826, -5.627, -10.048], [-9.727, -4.127, -9.887], [-5.865, -4.193, -9.844], [-7.907, -0.04, -9.87], [-3.913, -5.476, -9.82], [-6.009, 1.323, -9.63], [-11.625, -5.502, -9.643], [-1.881, 1.291, -9.621], [-3.96, 0.136, -9.582], [-1.947, -2.809, -7.926], [-7.837, -6.888, -7.944], [-5.928, -2.787, -7.873], [-9.771, -2.794, -7.866], [-3.86, -6.903, -7.865], [-7.874, -1.377, -7.859], [-5.851, -8.244, -7.826], [-5.882, 2.804, -7.778], [-3.931, -1.452, -7.815], [-7.834, 4.138, -7.763], [-3.908, -0.02, -5.88], [-7.844, -5.561, -5.917], [-0.015, 0.024, -5.855], [-3.906, -5.535, -5.888], [-7.84, 0.004, -5.889], [-5.89, -4.165, -5.896], [-5.861, 1.37, -5.862], [-1.949, -4.146, -5.908], [-1.968, 1.411, -5.886], [-9.796, -4.166, -5.888], [-5.881, -8.317, -3.921], [-5.881, -2.772, -3.921], [-9.802, -2.772, -3.921], [-1.96, -2.772, -3.921], [-5.881, 2.772, -3.921], [-3.921, -1.386, -3.921], [-7.841, -6.931, -3.921], [-7.841, 4.158, -3.921], [-3.921, -6.931, -3.921], [-7.841, -1.386, -3.921], [-3.921, -5.545, -1.96], [-3.921, 0.0, -1.96], [-7.841, 0.0, -1.96], [-11.762, -5.545, -1.96], [-7.841, -5.545, -1.96], [-1.96, 1.386, -1.96], [-5.881, -4.158, -1.96], [-9.802, -4.158, -1.96], [-1.96, -4.158, -1.96], [-5.881, 1.386, -1.96], [-1.96, -2.772, 0.0], [-5.881, -8.317, 0.0], [-5.881, 2.772, 0.0], [-9.802, -2.772, 0.0], [-5.881, -2.772, 0.0], [-3.921, -6.931, 0.0], [-3.921, -1.386, 0.0], [-7.841, -1.386, 0.0], [-7.841, 4.158, 0.0], [-7.841, -6.931, 0.0], [-11.762, -5.545, 1.96], [-3.921, -5.545, 1.96], [-7.841, -5.545, 1.96], [-7.841, 0.0, 1.96], [-3.921, 0.0, 1.96], [-1.96, -4.158, 1.96], [-1.96, 1.386, 1.96], [-5.881, 1.386, 1.96], [-9.802, -4.158, 1.96], [-5.881, -4.158, 1.96], [-9.802, -2.772, 3.921], [-1.96, -2.772, 3.921], [-5.881, -2.772, 3.921], [-5.881, 2.772, 3.921], [-5.881, -8.317, 3.921], [-7.841, 4.158, 3.921], [-3.921, -6.931, 3.921], [-7.841, -6.931, 3.921], [-7.841, -1.386, 3.921], [-3.921, -1.386, 3.921], [-7.835, -0.022, 5.88], [-0.009, -0.018, 5.917], [-3.941, 0.022, 5.854], [-7.832, -5.537, 5.887], [-3.926, -5.542, 5.89], [-9.818, -4.166, 5.896], [-1.946, -4.176, 5.862], [-5.876, -4.148, 5.908], [-5.895, 1.41, 5.885], [-1.96, 1.377, 5.888], [-3.924, -1.41, 7.761], [-7.864, -1.456, 7.814], [-1.972, -2.743, 7.779], [-5.861, 2.842, 7.826], [-3.966, -6.925, 7.859], [-7.792, -6.906, 7.865], [-5.862, -8.344, 7.869], [-9.86, -2.791, 7.874], [-7.848, 4.197, 7.944], [-5.878, -2.812, 7.927], [-7.898, 0.129, 9.581], [-5.818, 1.283, 9.618], [-3.8, 0.037, 9.64], [-2.106, -4.227, 9.631], [-7.847, -5.481, 9.82], [-4.004, -5.59, 9.869], [-9.802, -4.2, 9.844], [-5.823, -9.678, 9.888], [-7.842, 5.456, 10.048], [-5.89, -4.067, 10.039], [-7.917, -1.0, 11.605], [-3.663, -1.214, 11.618], [-8.112, -6.945, 11.66], [-5.812, 2.388, 11.681], [-2.233, -3.086, 11.68], [-7.929, 3.535, 11.683], [-3.81, -7.149, 11.715], [-9.522, -2.756, 11.73], [-5.851, -2.188, 11.75], [-6.016, -8.138, 11.763], [-5.464, 1.484, 13.808], [-3.018, -3.69, 13.825], [-8.304, -0.048, 13.832], [-2.907, -0.485, 13.85], [-6.067, -5.094, 13.861], [-3.782, -10.134, 13.862], [-8.824, -3.238, 13.887], [-8.892, -6.429, 13.889], [-6.339, -8.371, 13.961], [-5.802, -1.975, 13.968], [-3.536, -6.866, 13.988], [-8.023, 3.395, 13.979], [-7.286, 1.561, 15.367], [-4.716, -0.303, 15.378], [-2.336, -5.375, 15.385], [-7.919, -4.904, 15.422], [-4.323, 2.926, 15.411], [-4.952, -3.594, 15.43], [-2.072, -2.134, 15.414], [-1.722, 1.031, 15.434], [-7.65, -1.721, 15.429], [-6.897, 4.84, 15.444], [-10.594, -3.071, 15.475], [-5.348, -6.759, 15.481], [-5.442, 1.401, 16.988], [-5.754, -1.861, 16.995], [-8.028, 3.268, 17.0], [-2.853, -0.459, 17.006], [-8.352, 0.018, 17.01], [-8.985, -6.449, 17.024], [-3.114, -3.693, 17.021], [-6.403, -8.331, 17.033], [-8.713, -3.227, 17.039], [-3.467, -6.893, 17.042], [-3.802, -10.154, 17.041], [-6.085, -5.058, 17.042], [-7.607, -1.69, 18.609], [-2.367, -5.38, 18.614], [-10.556, -3.068, 18.636], [-6.944, 4.782, 18.619], [-7.279, 1.554, 18.6], [-4.988, -3.538, 18.617], [-5.324, -6.769, 18.63], [-1.734, 1.071, 18.624], [-2.054, -2.147, 18.599], [-7.936, -4.918, 18.631], [-4.342, 2.926, 18.608], [-4.686, -0.306, 18.594], [-5.757, -1.841, 20.205], [-8.355, 0.011, 20.206], [-8.698, -3.217, 20.222], [-9.018, -6.46, 20.217], [-5.423, 1.399, 20.198], [-3.135, -3.682, 20.207], [-3.467, -6.911, 20.222], [-3.786, -10.153, 20.215], [-8.041, 3.257, 20.201], [-6.084, -5.074, 20.22], [-6.403, -8.303, 20.211], [-2.825, -0.452, 20.199], [-7.608, -1.695, 21.813], [-2.367, -5.382, 21.8], [-10.548, -3.066, 21.827], [-6.951, 4.781, 21.814], [-7.277, 1.553, 21.789], [-5.002, -3.549, 21.8], [-5.32, -6.768, 21.822], [-1.716, 1.087, 21.806], [-2.062, -2.144, 21.788], [-7.951, -4.924, 21.823], [-4.332, 2.932, 21.802], [-4.674, -0.302, 21.789]]}, "structure_relaxed_in_r2scan": {"lattice_angstrom": [[-7.841, 5.545, 0.0], [-3.921, -11.089, 0.0], [4.56, 0.92, 40.339]], "species": ["P", "P", "P", "P", "P", "P", "P", "P", "P", "P", "P", "P", "Mo", "Mo", "Mo", "Mo", "Mo", "Mo", "Mo", "Mo", "Mo", "Mo", "Mo", "Mo", "P", "P", "P", "P", "P", "P", "P", "P", "P", "P", "P", "P", "Si", "Si", "Si", "Ge", "Ge", "Si", "Si", "Ge", "Ge", "Ge", "Ge", "Si", "Ge", "Ge", "Si", "Si", "Ge", "Si", "Ge", "Si", "Si", "Ge", "Si", "Si", "Ge", "Ge", "Si", "Si", "Ge", "Ge", "Si", "Si", "Si", "Si", "Si", "Ge", "Ge", "Ge", "Ge", "Ge", "Si", "Si", "Si", "Si", "Si", "Ge", "Ge", "Ge", "Ge", "Ge", "Si", "Si", "Si", "Si", "Si", "Ge", "Ge", "Ge", "Ge", "Ge", "Si", "Si", "Si", "Si", "Si", "Ge", "Ge", "Ge", "Ge", "Ge", "Si", "Si", "Si", "Si", "Si", "Ge", "Ge", "Ge", "Ge", "Ge", "Si", "Si", "Si", "Si", "Si", "Ge", "Ge", "Ge", "Ge", "Ge", "Si", "Si", "Si", "Si", "Si", "Ge", "Ge", "Ge", "Ge", "Ge", "Ge", "Ge", "Si", "Si", "Ge", "Ge", "Si", "Si", "Ge", "Si", "Si", "Ge", "Si", "Ge", "Si", "Si", "Ge", "Ge", "Si", "Ge", "Ge", "Ge", "Ge", "Si", "Si", "Ge", "Ge", "Si", "Si", "Si", "P", "P", "P", "P", "P", "P", "P", "P", "P", "P", "P", "P", "Mo", "Mo", "Mo", "Mo", "Mo", "Mo", "Mo", "Mo", "Mo", "Mo", "Mo", "Mo", "P", "P", "P", "P", "P", "P", "P", "P", "P", "P", "P", "P", "Mo", "Mo", "Mo", "Mo", "Mo", "Mo", "Mo", "Mo", "Mo", "Mo", "Mo", "Mo", "P", "P", "P", "P", "P", "P", "P", "P", "P", "P", "P", "P", "Mo", "Mo", "Mo", "Mo", "Mo", "Mo", "Mo", "Mo", "Mo", "Mo", "Mo", "Mo"], "cartesian_positions_angstrom": [[-2.144, -5.053, -17.022], [-7.706, -4.604, -17.023], [-7.379, -1.346, -17.01], [-4.791, -3.223, -17.016], [-10.304, -2.793, -16.996], [-7.018, 1.859, -16.994], [-5.042, -6.447, -17.001], [-4.409, 0.015, -16.981], [-10.683, -5.995, -16.976], [-8.01, -7.803, -16.965], [-1.815, -1.865, -16.957], [-5.43, -9.681, -16.958], [-9.27, -1.201, -15.453], [-6.674, -3.071, -15.443], [-6.869, -6.22, -15.414], [-3.725, -1.728, -15.409], [-9.538, -4.526, -15.402], [-5.991, 3.413, -15.395], [-8.851, 1.929, -15.394], [-4.311, -8.159, -15.393], [-3.978, -4.897, -15.41], [-6.235, 0.177, -15.374], [-0.791, -0.293, -15.353], [-3.357, 1.566, -15.346], [-8.007, -7.673, -13.975], [-7.448, -1.312, -13.972], [-1.871, -1.981, -13.956], [-10.24, -2.829, -13.946], [-4.952, -6.406, -13.867], [-4.891, -3.252, -13.871], [-2.141, -5.095, -13.796], [-7.681, -4.574, -13.799], [-10.731, -6.014, -13.818], [-4.377, -0.046, -13.809], [-6.923, 1.848, -13.798], [-5.45, -9.603, -13.785], [-9.915, -2.582, -11.749], [-1.91, -2.183, -11.746], [-5.607, -2.778, -11.732], [-7.717, -1.58, -11.703], [-7.913, -7.533, -11.686], [-5.789, -8.676, -11.681], [-6.141, 2.47, -11.681], [-4.163, -6.918, -11.669], [-7.558, 4.343, -11.624], [-4.002, -1.006, -11.615], [-1.948, -4.059, -10.039], [-7.836, -5.626, -10.04], [-9.743, -4.119, -9.879], [-5.865, -4.203, -9.833], [-7.891, -0.034, -9.848], [-3.907, -5.48, -9.808], [-5.996, 1.33, -9.626], [-11.633, -5.504, -9.639], [-1.889, 1.283, -9.632], [-3.962, 0.121, -9.587], [-1.943, -2.804, -7.923], [-7.834, -6.89, -7.934], [-5.927, -2.786, -7.872], [-9.765, -2.791, -7.857], [-3.856, -6.91, -7.862], [-7.874, -1.374, -7.845], [-5.847, -8.252, -7.835], [-5.878, 2.807, -7.779], [-3.931, -1.452, -7.815], [-7.833, 4.138, -7.765], [-3.908, -0.018, -5.88], [-7.839, -5.557, -5.91], [-0.012, 0.021, -5.856], [-3.903, -5.537, -5.889], [-7.837, 0.009, -5.885], [-5.889, -4.162, -5.895], [-5.86, 1.373, -5.865], [-1.95, -4.146, -5.908], [-1.966, 1.411, -5.888], [-9.797, -4.167, -5.888], [-5.881, -8.317, -3.921], [-5.881, -2.772, -3.921], [-9.802, -2.772, -3.921], [-1.96, -2.772, -3.921], [-5.881, 2.772, -3.921], [-3.921, -1.386, -3.921], [-7.841, -6.931, -3.921], [-7.841, 4.158, -3.921], [-3.921, -6.931, -3.921], [-7.841, -1.386, -3.921], [-3.921, -5.545, -1.96], [-3.921, 0.0, -1.96], [-7.841, 0.0, -1.96], [-11.762, -5.545, -1.96], [-7.841, -5.545, -1.96], [-1.96, 1.386, -1.96], [-5.881, -4.158, -1.96], [-9.802, -4.158, -1.96], [-1.96, -4.158, -1.96], [-5.881, 1.386, -1.96], [-1.96, -2.772, 0.0], [-5.881, -8.317, 0.0], [-5.881, 2.772, 0.0], [-9.802, -2.772, 0.0], [-5.881, -2.772, 0.0], [-3.921, -6.931, 0.0], [-3.921, -1.386, 0.0], [-7.841, -1.386, 0.0], [-7.841, 4.158, 0.0], [-7.841, -6.931, 0.0], [-11.762, -5.545, 1.96], [-3.921, -5.545, 1.96], [-7.841, -5.545, 1.96], [-7.841, 0.0, 1.96], [-3.921, 0.0, 1.96], [-1.96, -4.158, 1.96], [-1.96, 1.386, 1.96], [-5.881, 1.386, 1.96], [-9.802, -4.158, 1.96], [-5.881, -4.158, 1.96], [-9.802, -2.772, 3.921], [-1.96, -2.772, 3.921], [-5.881, -2.772, 3.921], [-5.881, 2.772, 3.921], [-5.881, -8.317, 3.921], [-7.841, 4.158, 3.921], [-3.921, -6.931, 3.921], [-7.841, -6.931, 3.921], [-7.841, -1.386, 3.921], [-3.921, -1.386, 3.921], [-7.832, -0.019, 5.882], [-0.003, -0.014, 5.912], [-3.938, 0.019, 5.858], [-7.829, -5.538, 5.891], [-3.92, -5.537, 5.887], [-9.814, -4.163, 5.897], [-1.944, -4.172, 5.867], [-5.875, -4.146, 5.909], [-5.891, 1.411, 5.89], [-1.96, 1.377, 5.891], [-3.919, -1.407, 7.77], [-7.859, -1.453, 7.819], [-1.964, -2.74, 7.784], [-5.855, 2.834, 7.84], [-3.961, -6.92, 7.849], [-7.785, -6.911, 7.866], [-5.852, -8.338, 7.862], [-9.856, -2.788, 7.876], [-7.842, 4.198, 7.938], [-5.872, -2.805, 7.926], [-7.894, 0.117, 9.595], [-5.821, 1.281, 9.639], [-3.803, 0.037, 9.648], [-2.085, -4.216, 9.633], [-7.839, -5.484, 9.815], [-3.981, -5.582, 9.855], [-9.796, -4.205, 9.841], [-5.833, -9.666, 9.886], [-7.847, 5.46, 10.046], [-5.88, -4.062, 10.043], [-7.935, -1.01, 11.626], [-3.651, -1.206, 11.634], [-8.097, -6.921, 11.679], [-5.802, 2.408, 11.692], [-2.233, -3.079, 11.692], [-7.926, 3.552, 11.697], [-3.81, -7.127, 11.714], [-9.542, -2.781, 11.744], [-5.844, -2.188, 11.757], [-6.007, -8.13, 11.761], [-5.463, 1.482, 13.8], [-3.017, -3.7, 13.812], [-8.31, -0.05, 13.823], [-2.906, -0.473, 13.832], [-6.079, -5.1, 13.811], [-3.777, -10.123, 13.815], [-8.826, -3.257, 13.885], [-8.888, -6.41, 13.881], [-6.333, -8.377, 13.96], [-5.806, -1.986, 13.968], [-3.541, -6.86, 13.986], [-8.022, 3.41, 13.987], [-7.29, 1.563, 15.362], [-4.726, -0.298, 15.368], [-2.327, -5.37, 15.39], [-7.915, -4.902, 15.425], [-4.323, 2.927, 15.408], [-4.948, -3.619, 15.41], [-2.085, -2.136, 15.408], [-1.713, 1.015, 15.418], [-7.66, -1.734, 15.423], [-6.886, 4.863, 15.429], [-10.608, -3.074, 15.459], [-5.362, -6.751, 15.468], [-5.442, 1.403, 16.974], [-5.752, -1.869, 16.975], [-8.026, 3.281, 16.982], [-2.857, -0.454, 16.993], [-8.342, 0.01, 16.996], [-8.98, -6.452, 17.017], [-3.113, -3.689, 17.009], [-6.395, -8.34, 17.014], [-8.728, -3.228, 17.033], [-3.47, -6.892, 17.025], [-3.8, -10.152, 17.038], [-6.08, -5.059, 17.038], [-7.61, -1.698, 18.586], [-2.367, -5.384, 18.583], [-10.565, -3.068, 18.613], [-6.945, 4.78, 18.592], [-7.283, 1.551, 18.566], [-4.989, -3.542, 18.589], [-5.327, -6.774, 18.606], [-1.736, 1.067, 18.596], [-2.061, -2.148, 18.574], [-7.94, -4.92, 18.604], [-4.343, 2.92, 18.584], [-4.692, -0.309, 18.568], [-5.755, -1.844, 20.173], [-8.354, 0.009, 20.17], [-8.702, -3.22, 20.193], [-9.015, -6.462, 20.186], [-5.429, 1.398, 20.165], [-3.138, -3.687, 20.17], [-3.468, -6.907, 20.193], [-3.789, -10.156, 20.194], [-8.043, 3.254, 20.165], [-6.091, -5.074, 20.189], [-6.402, -8.308, 20.182], [-2.828, -0.448, 20.17], [-7.611, -1.702, 21.774], [-2.365, -5.383, 21.764], [-10.553, -3.068, 21.792], [-6.953, 4.773, 21.774], [-7.281, 1.552, 21.752], [-5.006, -3.554, 21.764], [-5.327, -6.769, 21.783], [-1.72, 1.082, 21.774], [-2.069, -2.146, 21.746], [-7.957, -4.929, 21.789], [-4.332, 2.928, 21.768], [-4.68, -0.307, 21.751]]}}, {"contact_face": "(11-20)", "contact_strains_percent": [-1.1, -1.4], "area_angstrom2": 87.0, "formula": "Ge49Mo40P40Si50", "electron_barrier_eV": 0.98, "hole_barrier_eV": 0.06, "interface_energy_J_per_m2": 1.42, "k_mesh": [6, 2, 1], "largest_force_eV_per_angstrom": 0.067, "relaxation_settled": true, "thickest_mixed_layer_angstrom": 0.0, "contact_atoms": 80, "contact_atoms_over_3.6_angstrom_from_the_semiconductors": 40, "structure_from_the_learned_potential": {"lattice_angstrom": [[0.0, 5.545, 0.0], [-15.682, 0.0, 0.0], [-5.497, 2.748, 37.133]], "species": ["P", "P", "P", "P", "P", "Mo", "Mo", "Mo", "Mo", "Mo", "Mo", "Mo", "Mo", "Mo", "Mo", "P", "P", "P", "P", "P", "Mo", "P", "P", "Mo", "P", "P", "Mo", "P", "Mo", "Mo", "Si", "Si", "Si", "Ge", "Ge", "Ge", "Ge", "Ge", "Ge", "Ge", "Si", "Si", "Si", "Si", "Si", "Si", "Si", "Si", "Ge", "Ge", "Ge", "Ge", "Si", "Si", "Si", "Si", "Ge", "Ge", "Ge", "Ge", "Si", "Si", "Si", "Si", "Ge", "Ge", "Ge", "Ge", "Si", "Si", "Si", "Si", "Ge", "Ge", "Ge", "Ge", "Si", "Si", "Si", "Si", "Ge", "Ge", "Ge", "Ge", "Si", "Si", "Si", "Si", "Ge", "Ge", "Ge", "Ge", "Si", "Si", "Si", "Si", "Ge", "Ge", "Ge", "Ge", "Si", "Si", "Si", "Si", "Ge", "Ge", "Ge", "Ge", "Ge", "Ge", "Ge", "Ge", "Si", "Si", "Si", "Si", "Si", "Si", "Si", "Si", "Ge", "Ge", "Ge", "Ge", "Ge", "Ge", "Si", "Si", "Si", "Mo", "Mo", "Mo", "P", "P", "Mo", "P", "P", "P", "Mo", "P", "P", "P", "P", "P", "Mo", "Mo", "Mo", "Mo", "Mo", "Mo", "Mo", "Mo", "Mo", "Mo", "P", "P", "P", "P", "P", "Mo", "Mo", "Mo", "Mo", "Mo", "P", "P", "P", "P", "P", "Mo", "Mo", "Mo", "Mo", "Mo", "P", "P", "P", "P", "P"], "cartesian_positions_angstrom": [[-13.344, 0.574, -16.203], [-10.192, 0.573, -16.208], [-7.042, 0.572, -16.164], [-0.815, 0.572, -16.152], [-3.934, 0.571, -16.122], [-11.766, 2.422, -16.227], [-8.614, 2.42, -16.187], [-14.92, 2.421, -16.179], [-5.49, 2.432, -16.112], [-2.37, 2.431, -16.104], [-11.766, 5.166, -14.64], [-8.621, 5.167, -14.624], [-14.912, 5.171, -14.615], [-5.498, 5.177, -14.538], [-2.362, 5.178, -14.534], [-10.174, 3.311, -14.593], [-13.36, 3.312, -14.582], [-0.802, 3.3, -14.461], [-7.055, 3.298, -14.463], [-3.932, 3.298, -14.388], [-11.76, 2.374, -13.095], [-13.344, 0.501, -12.907], [-10.189, 0.482, -12.907], [-14.854, 2.446, -12.869], [-0.758, 0.528, -12.84], [-7.104, 0.521, -12.84], [-8.692, 2.452, -12.865], [-3.934, 0.564, -12.803], [-2.307, 2.466, -12.716], [-5.556, 2.466, -12.714], [-10.258, 4.034, -11.751], [-0.649, 4.14, -11.611], [-7.239, 4.14, -11.602], [-13.29, 4.037, -11.606], [-3.936, 4.152, -11.466], [-11.764, 1.431, -10.648], [-9.306, 1.74, -10.129], [-14.218, 1.704, -10.111], [-2.059, 1.517, -10.015], [-5.79, 1.517, -10.013], [-11.645, 4.699, -10.02], [-0.209, 5.503, -9.743], [-7.654, 5.515, -9.741], [-3.925, 5.604, -9.606], [-13.861, 2.768, -7.916], [-9.656, 2.762, -7.909], [-5.854, 2.79, -7.921], [-1.989, 2.787, -7.921], [-7.768, 4.219, -7.751], [-0.071, 4.215, -7.752], [-11.753, 3.963, -7.798], [-3.919, 4.175, -7.734], [-11.759, -0.015, -5.939], [-7.802, 0.036, -5.825], [-3.92, 0.032, -5.829], [-0.035, 0.038, -5.828], [-13.742, 1.38, -5.928], [-9.771, 1.374, -5.924], [-5.861, 1.426, -5.914], [-1.976, 1.424, -5.914], [-9.802, 2.772, -3.921], [-5.881, 2.772, -3.921], [-1.96, 2.772, -3.921], [-13.722, 2.772, -3.921], [-11.762, 4.158, -3.921], [-7.841, 4.158, -3.921], [-3.921, 4.158, -3.921], [0.0, 4.158, -3.921], [-7.841, 0.0, -1.96], [-3.921, 0.0, -1.96], [0.0, 0.0, -1.96], [-11.762, 0.0, -1.96], [-9.802, 1.386, -1.96], [-5.881, 1.386, -1.96], [-1.96, 1.386, -1.96], [-13.722, 1.386, -1.96], [-5.881, 2.772, 0.0], [-1.96, 2.772, 0.0], [-13.722, 2.772, 0.0], [-9.802, 2.772, 0.0], [-7.841, 4.158, 0.0], [-3.921, 4.158, 0.0], [0.0, 4.158, 0.0], [-11.762, 4.158, 0.0], [-3.921, 0.0, 1.96], [0.0, 0.0, 1.96], [-11.762, 0.0, 1.96], [-7.841, 0.0, 1.96], [-5.881, 1.386, 1.96], [-1.96, 1.386, 1.96], [-13.722, 1.386, 1.96], [-9.802, 1.386, 1.96], [-1.96, 2.772, 3.921], [-13.722, 2.772, 3.921], [-9.802, 2.772, 3.921], [-5.881, 2.772, 3.921], [-3.921, 4.158, 3.921], [0.0, 4.158, 3.921], [-11.762, 4.158, 3.921], [-7.841, 4.158, 3.921], [-0.005, 0.034, 5.822], [-11.755, 0.017, 5.851], [-7.846, -0.01, 5.919], [-3.938, 0.017, 5.85], [-1.971, 1.395, 5.901], [-13.718, 1.395, 5.9], [-9.793, 1.408, 5.941], [-5.896, 1.409, 5.94], [-15.687, 4.16, 7.707], [-3.896, 4.145, 7.761], [-11.795, 4.144, 7.763], [-7.846, 4.151, 7.902], [-1.935, 2.771, 7.887], [-13.759, 2.77, 7.886], [-5.863, 2.766, 7.974], [-9.83, 2.766, 7.974], [-3.791, 5.601, 9.62], [-0.009, 5.521, 9.625], [-11.91, 5.6, 9.623], [-7.848, 5.435, 9.942], [-1.859, 1.495, 9.96], [-13.839, 1.495, 9.96], [-5.757, 1.444, 10.069], [-9.94, 1.443, 10.07], [-3.348, 4.111, 11.424], [-12.365, 4.113, 11.428], [-0.014, 4.128, 11.496], [-9.167, 4.064, 11.631], [-6.55, 4.064, 11.634], [-1.625, 2.438, 12.635], [-14.087, 2.438, 12.637], [-4.85, 2.409, 12.747], [-0.014, 0.523, 12.719], [-3.21, 0.522, 12.761], [-10.866, 2.408, 12.753], [-12.504, 0.521, 12.766], [-9.389, 0.454, 12.856], [-6.33, 0.456, 12.853], [-7.858, 2.386, 13.027], [-0.015, 3.276, 14.315], [-3.162, 3.27, 14.351], [-12.554, 3.269, 14.357], [-6.264, 3.285, 14.501], [-9.454, 3.283, 14.503], [-1.589, 5.152, 14.443], [-14.119, 5.153, 14.447], [-4.722, 5.149, 14.526], [-10.992, 5.148, 14.532], [-7.858, 5.136, 14.605], [-1.577, 2.407, 16.015], [-14.13, 2.407, 16.02], [-4.702, 2.396, 16.093], [-11.011, 2.396, 16.1], [-7.859, 2.395, 16.135], [-0.012, 0.545, 16.03], [-3.131, 0.547, 16.067], [-12.581, 0.548, 16.076], [-6.276, 0.553, 16.134], [-9.443, 0.553, 16.138], [-4.713, 5.166, 17.718], [-1.572, 5.168, 17.675], [-14.129, 5.168, 17.689], [-11.001, 5.168, 17.734], [-7.862, 5.167, 17.75], [-6.288, 3.312, 17.735], [-3.134, 3.31, 17.685], [-0.01, 3.304, 17.661], [-12.575, 3.31, 17.698], [-9.436, 3.312, 17.741], [-4.722, 2.396, 19.33], [-1.576, 2.394, 19.302], [-14.123, 2.398, 19.314], [-10.992, 2.396, 19.351], [-7.866, 2.396, 19.367], [-6.304, 0.539, 19.364], [-3.151, 0.54, 19.314], [-0.005, 0.538, 19.305], [-12.553, 0.539, 19.347], [-9.431, 0.535, 19.386]]}, "structure_relaxed_in_r2scan": {"lattice_angstrom": [[0.0, 5.545, 0.0], [-15.682, 0.0, 0.0], [-5.486, 2.734, 37.16]], "species": ["P", "P", "P", "P", "P", "Mo", "Mo", "Mo", "Mo", "Mo", "Mo", "Mo", "Mo", "Mo", "Mo", "P", "P", "P", "P", "P", "Mo", "P", "P", "Mo", "P", "P", "Mo", "P", "Mo", "Mo", "Si", "Si", "Si", "Ge", "Ge", "Ge", "Ge", "Ge", "Ge", "Ge", "Si", "Si", "Si", "Si", "Si", "Si", "Si", "Si", "Ge", "Ge", "Ge", "Ge", "Si", "Si", "Si", "Si", "Ge", "Ge", "Ge", "Ge", "Si", "Si", "Si", "Si", "Ge", "Ge", "Ge", "Ge", "Si", "Si", "Si", "Si", "Ge", "Ge", "Ge", "Ge", "Si", "Si", "Si", "Si", "Ge", "Ge", "Ge", "Ge", "Si", "Si", "Si", "Si", "Ge", "Ge", "Ge", "Ge", "Si", "Si", "Si", "Si", "Ge", "Ge", "Ge", "Ge", "Si", "Si", "Si", "Si", "Ge", "Ge", "Ge", "Ge", "Ge", "Ge", "Ge", "Ge", "Si", "Si", "Si", "Si", "Si", "Si", "Si", "Si", "Ge", "Ge", "Ge", "Ge", "Ge", "Ge", "Si", "Si", "Si", "Mo", "Mo", "Mo", "P", "P", "Mo", "P", "P", "P", "Mo", "P", "P", "P", "P", "P", "Mo", "Mo", "Mo", "Mo", "Mo", "Mo", "Mo", "Mo", "Mo", "Mo", "P", "P", "P", "P", "P", "Mo", "Mo", "Mo", "Mo", "Mo", "P", "P", "P", "P", "P", "Mo", "Mo", "Mo", "Mo", "Mo", "P", "P", "P", "P", "P"], "cartesian_positions_angstrom": [[-13.354, 0.59, -16.209], [-10.191, 0.59, -16.213], [-7.048, 0.587, -16.183], [-0.826, 0.589, -16.178], [-3.944, 0.584, -16.154], [-11.772, 2.421, -16.222], [-8.623, 2.425, -16.186], [-14.928, 2.426, -16.181], [-5.499, 2.433, -16.122], [-2.382, 2.432, -16.12], [-11.773, 5.172, -14.656], [-8.626, 5.169, -14.646], [-14.927, 5.173, -14.644], [-5.503, 5.177, -14.577], [-2.375, 5.177, -14.579], [-10.182, 3.315, -14.581], [-13.365, 3.321, -14.578], [-0.822, 3.3, -14.469], [-7.053, 3.296, -14.464], [-3.94, 3.288, -14.396], [-11.77, 2.383, -13.093], [-13.348, 0.496, -12.91], [-10.205, 0.482, -12.904], [-14.872, 2.456, -12.906], [-0.784, 0.535, -12.875], [-7.093, 0.526, -12.865], [-8.688, 2.46, -12.889], [-3.938, 0.553, -12.838], [-2.32, 2.488, -12.727], [-5.554, 2.486, -12.725], [-10.263, 4.03, -11.725], [-0.64, 4.174, -11.626], [-7.261, 4.167, -11.609], [-13.332, 4.031, -11.572], [-3.937, 4.172, -11.458], [-11.761, 1.46, -10.606], [-9.307, 1.744, -10.098], [-14.218, 1.699, -10.078], [-2.061, 1.532, -10.008], [-5.801, 1.528, -10.007], [-11.674, 4.705, -10.005], [-0.199, 5.508, -9.732], [-7.676, 5.521, -9.728], [-3.93, 5.618, -9.589], [-13.857, 2.75, -7.889], [-9.659, 2.749, -7.883], [-5.859, 2.776, -7.906], [-1.99, 2.772, -7.904], [-7.778, 4.209, -7.746], [-0.067, 4.2, -7.752], [-11.756, 3.964, -7.769], [-3.924, 4.169, -7.728], [-11.758, -0.012, -5.919], [-7.8, 0.03, -5.824], [-3.921, 0.026, -5.824], [-0.035, 0.029, -5.83], [-13.747, 1.371, -5.912], [-9.77, 1.367, -5.91], [-5.863, 1.418, -5.902], [-1.977, 1.414, -5.902], [-9.802, 2.772, -3.921], [-5.881, 2.772, -3.921], [-1.96, 2.772, -3.921], [-13.722, 2.772, -3.921], [-11.762, 4.158, -3.921], [-7.841, 4.158, -3.921], [-3.921, 4.158, -3.921], [0.0, 4.158, -3.921], [-7.841, 0.0, -1.96], [-3.921, 0.0, -1.96], [0.0, 0.0, -1.96], [-11.762, 0.0, -1.96], [-9.802, 1.386, -1.96], [-5.881, 1.386, -1.96], [-1.96, 1.386, -1.96], [-13.722, 1.386, -1.96], [-5.881, 2.772, 0.0], [-1.96, 2.772, 0.0], [-13.722, 2.772, 0.0], [-9.802, 2.772, 0.0], [-7.841, 4.158, 0.0], [-3.921, 4.158, 0.0], [0.0, 4.158, 0.0], [-11.762, 4.158, 0.0], [-3.921, 0.0, 1.96], [0.0, 0.0, 1.96], [-11.762, 0.0, 1.96], [-7.841, 0.0, 1.96], [-5.881, 1.386, 1.96], [-1.96, 1.386, 1.96], [-13.722, 1.386, 1.96], [-9.802, 1.386, 1.96], [-1.96, 2.772, 3.921], [-13.722, 2.772, 3.921], [-9.802, 2.772, 3.921], [-5.881, 2.772, 3.921], [-3.921, 4.158, 3.921], [0.0, 4.158, 3.921], [-11.762, 4.158, 3.921], [-7.841, 4.158, 3.921], [-0.002, 0.03, 5.813], [-11.756, 0.013, 5.842], [-7.843, -0.019, 5.915], [-3.93, 0.013, 5.842], [-1.966, 1.388, 5.891], [-13.72, 1.388, 5.891], [-9.791, 1.394, 5.924], [-5.895, 1.394, 5.924], [-15.686, 4.164, 7.699], [-3.889, 4.135, 7.745], [-11.799, 4.135, 7.746], [-7.844, 4.153, 7.912], [-1.924, 2.763, 7.868], [-13.765, 2.764, 7.868], [-5.86, 2.755, 7.943], [-9.827, 2.755, 7.943], [-3.734, 5.594, 9.597], [-0.006, 5.531, 9.613], [-11.96, 5.595, 9.598], [-7.843, 5.51, 9.929], [-1.839, 1.52, 9.952], [-13.856, 1.521, 9.952], [-5.684, 1.448, 10.034], [-10.006, 1.446, 10.034], [-3.32, 4.128, 11.412], [-12.381, 4.129, 11.413], [-0.011, 4.165, 11.504], [-9.148, 4.136, 11.72], [-6.563, 4.139, 11.723], [-1.625, 2.46, 12.647], [-14.078, 2.46, 12.647], [-4.861, 2.454, 12.714], [-0.013, 0.528, 12.764], [-3.219, 0.519, 12.788], [-10.845, 2.453, 12.715], [-12.483, 0.521, 12.787], [-9.398, 0.495, 12.904], [-6.31, 0.497, 12.906], [-7.855, 2.389, 13.035], [-0.011, 3.267, 14.31], [-3.156, 3.256, 14.348], [-12.548, 3.256, 14.346], [-6.257, 3.283, 14.502], [-9.451, 3.283, 14.502], [-1.588, 5.149, 14.475], [-14.116, 5.15, 14.474], [-4.72, 5.14, 14.557], [-10.987, 5.14, 14.558], [-7.854, 5.129, 14.635], [-1.575, 2.403, 16.018], [-14.128, 2.405, 16.018], [-4.7, 2.392, 16.095], [-11.008, 2.393, 16.096], [-7.856, 2.39, 16.13], [-0.009, 0.553, 16.051], [-3.123, 0.551, 16.091], [-12.583, 0.552, 16.092], [-6.266, 0.559, 16.155], [-9.444, 0.559, 16.156], [-4.71, 5.167, 17.742], [-1.569, 5.17, 17.701], [-14.129, 5.17, 17.706], [-11.0, 5.17, 17.749], [-7.858, 5.172, 17.762], [-6.284, 3.317, 17.736], [-3.13, 3.317, 17.69], [-0.006, 3.309, 17.663], [-12.574, 3.317, 17.695], [-9.433, 3.319, 17.738], [-4.718, 2.394, 19.342], [-1.573, 2.399, 19.323], [-14.122, 2.398, 19.331], [-10.993, 2.396, 19.35], [-7.863, 2.396, 19.369], [-6.299, 0.545, 19.387], [-3.142, 0.545, 19.345], [-0.0, 0.543, 19.336], [-12.553, 0.545, 19.372], [-9.431, 0.542, 19.404]]}}], "notes_on_the_results": {"notes": ["at hole barriers under 0.13 eV the Fermi level is inside r²SCAN's own valence band, whose holes may hold the barrier up", "the search could add or remove atoms at the chemical potentials given, as if from a reservoir, and the interface energy includes what that gained; had the two crystals been their only source, with pure elements left over, the same cells would give 1.84 J/m², or less if those elements reacted in turn"]}, "run_times": ["structure search with the learned potential PET-MAD, 8 runs (132 to 238 atoms): 664 to 1,002 s each on 16 vCPUs (AMD EPYC).", "r²SCAN relaxation in our DFT code, 3 runs (179 to 194 atoms): 193 to 472 s each on 16 vCPUs (AMD EPYC).", "r²SCAN single point in our DFT code (194 atoms): 1,702 s on 16 vCPUs (AMD EPYC).", "r²SCAN single point in our DFT code, 2 runs (179 to 194 atoms): 246 to 249 s each on 16 vCPUs (AMD EPYC).", "r²SCAN relaxation in our DFT code (238 atoms): 214 s on 60 vCPUs (Intel Xeon).", "r²SCAN single point in our DFT code (238 atoms): 116 s on 60 vCPUs (AMD EPYC)."]}